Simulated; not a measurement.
{"formula": "Ba3YMg4", "space_group": "P4/mmm", "property": "magnetic ground state among collinear orders", "method": {"name": "r²SCAN", "program": "dft", "known_error": "On metals with no moment on V to Ni or in an f shell in our tests, it told rightly whether a magnet has a net moment or is an antiferromagnet in 4 of 7, gave moments to 7 of 18 that have no magnetic order, and made weak magnets' moments several times too large. Its competing phases and elements may have used any of our builds. Put on one zero, their energies agreed within 0.13 meV per atom in nine of ten, but about one magnetic run in fifty ended in another state."}, "notes": ["The moments are spins alone, and a site's is that within a sphere whose radius is about 0.4 of its atom's shortest bond."], "caution": "Some of these results are doubtful; see the notes after them.", "values": {"magnetic_order": "ferromagnetic", "kind_of_order_is_decided_in_this_method": false, "net_moment_μB_per_formula_unit": 0.16, "magnetisation_T": 0.006, "site_moments_μB": {"Y": 0.09}, "spin_polarisation_at_fermi_level_percent": -7, "list_of_orders": [{"order": "parallel spins", "energy_meV_per_magnetic_atom": 0}, {"order": "no moments", "energy_meV_per_magnetic_atom": 3.1}]}, "structure": {"cell": {"a": 4.142, "c": 17.53}, "sites": [["Ba", "1a", 0, 0, 0], ["Ba", "2g", 0, 0, 0.2681], ["Y", "1b", 0, 0, 0.5], ["Mg", "2h", 0.5, 0.5, 0.1329], ["Mg", "2h", 0.5, 0.5, 0.4063]], "relaxed_in": "r²SCAN", "starting_structure": "a calculated one from the Alexandria database"}, "ground_state": {"method": "r²SCAN", "program": "dft", "energy_above_hull_meV_per_atom": 42}, "notes_on_the_results": {"notes": ["By their coarse meshes of k-points, the list's energies can be several meV off.", "The polarisation is averaged over about 0.1 eV, and is negative since it favours the minority spin.", "The magnetic order is undecided, since a rougher run with opposed spins, which are slight within the atomic spheres, ended near or below parallel spins and wasn't followed up. The values are for the lowest of the other states. DFT often gives a metal weak moments that the real one lacks, so this one's may not be real.", "No state is clearly lower than this one, of those found from five collinear starts. The list's distances and energies, per Y, are from rougher runs with fewer k-points, on the structure relaxed from parallel spins. With the two compared states relaxed and with the full k-points, the best other state lies 4.4 meV per Y higher. One rougher run, whose opposed spins are slight within the atomic spheres, ended 0.1 meV per Y below parallel spins, and isn't counted among the other states. So parallel spins may lead by less or not at all."]}}